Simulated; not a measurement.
{"conductor": "Ru (hcp)", "space_group": "P6_3/mmc (194)", "shape": "a free-standing wire along [0001]", "atoms_in_the_bare_cut's_repeat": "Ru10", "nominal_diameter_nm_at_r²SCAN's_lattice": 0.64, "series": ["The wires of Ru (hcp) along [0001]"], "about": "The ballistic conductance counts the channels that are open along the current, with the atoms at rest. It's the most that this perfect periodic structure could pass, with ideal contacts, and isn't a resistivity: a real line conducts far less once it's longer than a mean free path, and roughness can scatter its surface's states most.", "method": "Plane-wave PAW DFT in VASP, in r²SCAN, PBEsol and RPBE, at 450 eV, with the datasets Ru_pv, about 11 Å of vacuum and no dipole correction. The structure is r²SCAN's, and in PBEsol and RPBE it's scaled evenly to that method's own bulk volume, without being relaxed again. The self-consistent run, which gives the work function, has a Gaussian smearing of 0.06 eV, and k-points that span 60 Å or more. In its fixed potential we took the bands and their slopes at 63 k-points in r²SCAN, on a mesh that is 5 times as fine near the Fermi level. Our own script then continued each level linearly across its cell of that mesh, found the chemical potential at 300 K, and averaged the number of open channels over the electrons' energies. The bulk's values are calculated likewise, along the same direction. The nominal diameter and cross-section are those of a cylinder that holds the conductor's atoms at the bulk's mean volume for an atom. The excess energy is at 0 K, over as much of the bulk crystal as its atoms make. 1 fΩ m² is 10⁻¹⁵ Ω m², and one quantum is 77.5 µS.", "structure_found_by": "Of the round cuts of about this diameter through the crystal, we took the one that breaks the fewest bonds for its girth, by a count of bonds and not by DFT. It keeps r²SCAN's bulk lattice along its axis, in the shortest repeat. PBEsol relaxed all its atoms, both as cut and from a shaken start with no symmetry. The shaken one ended 0.251 eV lower, and r²SCAN then relaxed that. Longer repeats and other packings weren't searched, so it needn't be the lowest form, and a real wire might reconstruct or break up. r²SCAN's relaxation has 0.1 eV of smearing, and k-points that span 40 Å or more. With those it also tried a start with parallel moments and one with mixed signs. The cell is 0.085 eV lower with moments, so it was relaxed again with them, and the other methods start from those. Each method's final run also started from larger moments, whose state is taken, with no further relaxation, if it's over 3 meV lower. r²SCAN was also searched again with its final run's settings, from parallel and mixed moments, and the lowest settled state is taken if it's over 3 meV lower, in that method alone and with no further relaxation. Another magnetic order may be lower still.", "tests": "Our sums gave free electrons' exact conductance within 1% in one, two and three dimensions, but they can miscount at a node or a small gap, usually upwards, unless the mesh there is very fine. Several metals' bulk conductances are within about 1% of those that a second code, our DFT code, gave by another method, and CoSi's and CuAl2's within 3%. A finer mesh moved most tested bulks' by at most about 1%. In six wires, of Cu, Ru, Mo, NiAl, CoSi and NbAs, a cutoff of 600 eV, 5 Å more vacuum or denser k-points in the self-consistent run moved r²SCAN's conductance by at most 1.3%, its excess energy by 0.2% and its work function by 0.09 eV (2%). Two other settings matter more. ", "lab_check": "The conductance hasn't been checked against measurements. The work functions missed our check, on 24 clean faces of ten elements, in films of 1.5 nm or more, against Derry, Kern and Worth's recommended values (as arXiv:1902.07811 quotes them). On average r²SCAN's were 0.28 eV (5.9%) off, PBEsol's 0.20 eV (4.2%) and RPBE's 0.41 eV (8.7%), mostly too low, where our mark was 5%. Their changes between faces were 38 to 43% off, against a mark of 35%, though about 89% had the right sign.", "doubts": ["Some of these results are doubtful; see the notes after them."], "results": {"r²SCAN": {"ballistic_conductance_along": {"[0001]": {"in_quanta_of_2e2_over_h": 2.38, "per_area_of_the_cross_section_per_fOhm_m2": 0.58, "the_bulk's_per_fOhm_m2": 1.68, "over_the_bulk's": 0.345, "quanta_with_the_chemical_potential_shifted_by_eV": {"-0.2": 4.5, "-0.1": 2.82, "+0.1": 2.7, "+0.2": 4.22}, "percent_in_the_up_spin": 43, "conductivity_over_the_bulk's_if_all_states_had_one_lifetime": 0.126}}, "density_of_states_at_the_chemical_potential_per_eV_and_atom_of_the_conductor": 0.652, "the_bulk's_density_of_states": 0.771, "work_function_eV": 4.35, "excess_energy_eV_per_atom": 1.843, "excess_energy_per_nominal_surface_J_m2": 3.47, "moments_in_the_atoms'_spheres_muB": {"least": -1.29, "most": 1.87, "sum": 3.04}}, "PBEsol": {"lengths_scaled_by": 0.9942, "ballistic_conductance_along": {"[0001]": {"in_quanta_of_2e2_over_h": 4.63, "per_area_of_the_cross_section_per_fOhm_m2": 1.14, "the_bulk's_per_fOhm_m2": 1.69, "over_the_bulk's": 0.675, "quanta_with_the_chemical_potential_shifted_by_eV": {"-0.2": 3.77, "-0.1": 4.68, "+0.1": 4.59, "+0.2": 5.02}, "percent_in_the_up_spin": 54, "conductivity_over_the_bulk's_if_all_states_had_one_lifetime": 0.178}}, "density_of_states_at_the_chemical_potential_per_eV_and_atom_of_the_conductor": 2.14, "the_bulk's_density_of_states": 0.777, "work_function_eV": 4.52, "excess_energy_eV_per_atom": 2.04, "excess_energy_per_nominal_surface_J_m2": 3.88, "moments_in_the_atoms'_spheres_muB": {"least": -0.68, "most": 0.96, "sum": 1.29}}, "RPBE": {"lengths_scaled_by": 1.0099, "ballistic_conductance_along": {"[0001]": {"in_quanta_of_2e2_over_h": 3.25, "per_area_of_the_cross_section_per_fOhm_m2": 0.776, "the_bulk's_per_fOhm_m2": 1.65, "over_the_bulk's": 0.47, "quanta_with_the_chemical_potential_shifted_by_eV": {"-0.2": 3.66, "-0.1": 3.96, "+0.1": 3.59, "+0.2": 4.16}, "percent_in_the_up_spin": 42, "conductivity_over_the_bulk's_if_all_states_had_one_lifetime": 0.128}}, "density_of_states_at_the_chemical_potential_per_eV_and_atom_of_the_conductor": 1.31, "the_bulk's_density_of_states": 0.845, "work_function_eV": 4.24, "excess_energy_eV_per_atom": 1.658, "excess_energy_per_nominal_surface_J_m2": 3.06, "moments_in_the_atoms'_spheres_muB": {"least": -0.86, "most": 1.59, "sum": 2.91}}, "PBEsol+SOC": {"no_result": "It's magnetic in PBEsol, and we added spin–orbit coupling only where there are no moments."}}, "agreement_on_the_conductance_per_area": {"[0001]": {"range_across_methods_as_percent_of_their_mean": 68, "it_is": "below the bulk's in every method"}}, "inside_the_wire": {"about": "In r²SCAN. The shares of the conductance along [0001] weigh each state by its projections on the atoms' spheres, which favour d orbitals.", "a_bond_joins_atoms_of_the_ideal_cut_within_A": 3.17, "percent_of_the_bulk's_bonds_lost": 40, "mean_change_in_a_bond's_length_percent": -3.0, "widest_distance_across_between_nuclei_A": 5.5, "percent_of_atoms_that_lost_a_bond": 100, "percent_of_the_conductance_on_those": 100}, "structure_in_r²SCAN": {"repeat_A": [[4.2646, 0.0, 0.0]], "currents'_directions": {"[0001]": [1.0, 0.0, 0.0]}, "atoms_A": [["Ru", 1.075, 3.423, 6.664], ["Ru", 3.207, 4.778, 7.621], ["Ru", 3.207, 3.626, 5.332], ["Ru", 1.075, 6.051, 6.62], ["Ru", 1.075, 4.758, 8.995], ["Ru", 3.207, 2.299, 7.592], ["Ru", 1.075, 4.752, 4.501], ["Ru", 3.207, 6.14, 5.453], ["Ru", 1.075, 2.208, 9.038], ["Ru", 3.207, 3.512, 9.839]], "their_moments_muB": [0.25, 0.08, -0.73, -0.28, 1.46, 0.78, -1.29, -0.88, 1.87, 1.77]}, "notes_on_the_results": {"doubts": ["It has moments in r²SCAN, unlike the bulk in these runs. r²SCAN tends to overestimate a metal's moments, so they may be too large or spurious."]}, "run_times": ["r²SCAN relaxation of a bulk crystal, in VASP, 2 runs (2 atoms): 24 to 67 s each on 16 vCPUs (AMD EPYC).", "r²SCAN bands of a bulk crystal, in VASP (2 atoms): 178 s on 16 vCPUs (AMD EPYC).", "PBEsol relaxation of a bulk crystal, in VASP, 2 runs (2 atoms): 9 to 29 s each on 16 vCPUs (AMD EPYC).", "PBEsol bands of a bulk crystal, in VASP (2 atoms): 74 s on 16 vCPUs (AMD EPYC).", "RPBE relaxation of a bulk crystal, in VASP, 2 runs (2 atoms): 18 to 44 s each on 16 vCPUs (AMD EPYC, Intel Xeon).", "RPBE bands of a bulk crystal, in VASP (2 atoms): 67 s on 16 vCPUs (AMD EPYC).", "PBEsol bands with spin–orbit coupling of a bulk crystal, in VASP (2 atoms): 340 s on 16 vCPUs (AMD EPYC).", "PBEsol relaxation of a wire, in VASP, 2 runs (10 atoms): 176 to 266 s each on 16 vCPUs (AMD EPYC).", "r²SCAN relaxation of a wire, in VASP, 2 runs (10 atoms): 408 to 841 s each on 16 vCPUs (AMD EPYC).", "r²SCAN single point of a wire, in VASP, 5 runs (10 atoms): 365 to 4,779 s each on 16 vCPUs (AMD EPYC, Intel Xeon).", "r²SCAN relaxation of a wire, in VASP, which ended unfinished, 2 runs (10 atoms): 1,072 to 1,704 s each on 16 vCPUs (AMD EPYC).", "r²SCAN bands of a wire, in VASP (10 atoms): 1,853 s on 16 vCPUs (Intel Xeon).", "r²SCAN single point of a bulk crystal, in VASP (2 atoms): 27 s on 16 vCPUs (AMD EPYC).", "PBEsol bands of a wire, in VASP (10 atoms): 1,230 s on 16 vCPUs (Intel Xeon).", "PBEsol single point of a wire, in VASP (10 atoms): 184 s on 16 vCPUs (Intel Xeon).", "PBEsol single point of a bulk crystal, in VASP (2 atoms): 78 s on 16 vCPUs (AMD EPYC).", "RPBE bands of a wire, in VASP (10 atoms): 831 s on 16 vCPUs (Intel Xeon).", "RPBE single point of a wire, in VASP (10 atoms): 184 s on 16 vCPUs (AMD EPYC).", "RPBE single point of a bulk crystal, in VASP (2 atoms): 18 s on 16 vCPUs (AMD EPYC)."]}